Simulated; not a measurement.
{"formula": "K2TlGaI4", "space_group": "P2/m", "property": "electric field gradients and quadrupole couplings", "method": {"name": "r²SCAN+rVV10", "program": "dft", "known_error": "In our tests on 74 crystals, 83 quadrupole couplings of various elements lay typically 10% from the measured ones, and within 25% four times in five, though small ones can be far off."}, "notes": ["The gradients are for atoms at rest. Vzz is the tensor's principal value of largest size. A coupling is the size of eQVzz/h, for the isotope's tabulated quadrupole moment Q (Stone, IAEA, INDC(NDS)-0833, 2021). A site's number counts its element's sites in the structure's order.", "Spin–orbit coupling is left out, which can move the gradients at and beside Tl and I. In our tests it moved some heavy elements' by next to nothing, and Bi's in Bi₂Se₃ by over half.", "We haven't compared a gradient at Tl with measurement, so the known error doesn't cover it.", "The remaining notes are on the crystal's structure and ground state.", "Without spin–orbit coupling, the gap in r²SCAN+rVV10 of a halide of Tl or Pb is typically about 10% too narrow.", "With spin–orbit coupling a gap in r²SCAN+rVV10 is usually too narrow, so it needn't be nearer the real one than the gap without."], "caution": "Some of these results are doubtful; see the notes after them.", "values": {"sites": {"K1": {"Vzz_1e21_V_per_m2": -0.196, "asymmetry": 0.87, "isotope": "39K", "quadrupole_coupling_size_MHz": 0.285, "highest_NQR_line_MHz": 0.159}, "K2": {"Vzz_1e21_V_per_m2": -0.28, "asymmetry": 0.88, "isotope": "39K", "quadrupole_coupling_size_MHz": 0.405, "highest_NQR_line_MHz": 0.227}, "Tl": {"Vzz_1e21_V_per_m2": -1.15, "asymmetry": 0.74}, "Ga": {"Vzz_1e21_V_per_m2": 0.157, "asymmetry": 0.34, "isotope": "69Ga", "quadrupole_coupling_size_MHz": 0.651, "highest_NQR_line_MHz": 0.331}, "I1": {"Vzz_1e21_V_per_m2": 3.29, "asymmetry": 0.32, "Vzz_axis": "along its bonds to Ga and K", "isotope": "127I", "quadrupole_coupling_size_MHz": 54.8, "highest_NQR_line_MHz": 16.1}, "I2": {"Vzz_1e21_V_per_m2": -3.25, "asymmetry": 0.09, "Vzz_axis": "along its bonds to K and Tl", "isotope": "127I", "quadrupole_coupling_size_MHz": 54.1, "highest_NQR_line_MHz": 16.2}}}, "structure": {"cell": {"a": 8.463, "b": 4.861, "c": 8.442, "beta": 109.31}, "sites": [["K", "1a", 0, 0, 0], ["K", "1f", 0, 0.5, 0.5], ["Tl", "1e", 0.5, 0.5, 0], ["Ga", "1g", 0.5, 0, 0.5], ["I", "2m", 0.2546, 0, 0.7422], ["I", "2n", 0.261, 0.5, 0.2625]], "relaxed_in": "r²SCAN+rVV10", "starting_structure": "a calculated one from the Alexandria database"}, "ground_state": {"method": "r²SCAN+rVV10", "program": "dft", "energy_above_hull_meV_per_atom": 68, "magnetic_order": "none"}, "notes_on_the_results": {"notes": ["By Löwdin's projections, I1's p orbital along the axis of Vzz holds 1.82 electrons, and the two across it 1.83 each on average; I2's p orbital along the axis of Vzz holds 1.83 electrons, and the two across it 1.82 each on average. These counts move charge from anions to cations, so they compare only between sites with like neighbours, and to about 0.03 electron. In our tests an imbalance of under 0.2 electron followed the gradient poorly.", "Where the asymmetry is near 1, Vzz's sign and axis say little."]}, "run_times": {"this_property": ["r²SCAN+rVV10 single point with electric field gradients (8 atoms, 120 k-points): 29 s on 4 vCPUs (Intel Xeon).", "r²SCAN+rVV10 single point (8 atoms, 120 k-points): 36 s on 4 vCPUs (Intel Xeon).", "Together these used 4.3 vCPU-minutes."]}}